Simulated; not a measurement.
{"formula": "MgZn3Se4", "space_group": "P-43m", "property": "a dopant's or impurity's charge states, levels and formation energy", "of": {"defect": "P on Mg's site"}, "series": ["Guests on Mg's site in MgZn3Se4 (P-43m)", "P on Mg's site in different crystals"], "results": {"r²SCAN": {"method": {"name": "r²SCAN supercell at one k-point, searched from several starting structures in PBEsol, corrected for its size, and set against HSE06's band edges, with the energies of the states that are stable or nearly so from a larger supercell of 96 atoms", "program": "VASP 6.6.1 for the supercells and the alignment of the band edges, and our DFT code for the host's permittivities, gap in HSE06 and competing phases, with our own scripts for the search, the relaxations and the size correction", "known_error": "As it's run here, against 16 measured levels of s and p elements on a site (12 in Si or Ge), this method was 0.09 eV off on average, or 7% of the gap (34% at worst), where guessing mid-gap is 31% off. That passed our mark. It gave no value for 2 more. The tests of the method as it's run here weren't blind: the calculation, and our rules for which values count, were refined after results on those cases had been seen, though nothing was fitted to them. Formation energies were checked only for 8 interstitial 3d metals in Si, and were 0.43 eV (16%) from measured ones on average, and mostly too low.", "formation_energies": "They are VASP's, all lowered by 0.03 eV, which is our DFT code's difference from it on single points at a charge of +1, each with its own elements. That is because VASP's PAW files here are lighter."}, "values": {"host_band_gap_in_HSE06_eV": 2.64, "stable_charges": [3, 2, 1, 0, -1], "further_charges_may_be_stable": true, "transition_levels": [{"charges": "+3/+2", "above_valence_band_eV": 0.42, "below_conduction_band_eV": 2.22}, {"charges": "+2/+1", "above_valence_band_eV": 0.6, "below_conduction_band_eV": 2.03}, {"charges": "+1/0", "above_valence_band_eV": 1.74, "below_conduction_band_eV": 0.9}, {"charges": "0/-1", "above_valence_band_eV": 2.13, "below_conduction_band_eV": 0.5}], "formation_energy_with_fermi_level_at_valence_band_top_eV": {"+3": -0.24, "+2": 0.18, "+1": 0.79, "0": 2.53, "-1": 4.67, "-2": 7.55}, "formation_energy_with_fermi_level_in_mid_gap_eV": 2.11, "growth_for_these_energies": {"favours_the_defect": "most", "chemical_potentials_from_elements_at_0_K_eV": {"P": 0.0, "Mg": -2.59}, "in_equilibrium_with": ["the phases into which the crystal would decompose, in its place", "elemental P", "solid Mg₂P₂Se₆ from the Materials Project", "solid MgSe from the Materials Project"]}, "unpaired_electrons": {"+3": 0, "+2": 1, "+1": 0, "0": 1, "-1": 0}, "capture_of_a_carrier": {"charge_before": 0, "captures": "hole", "zero_phonon_line_eV": 1.74, "relaxation_energy_eV": 0.95, "mean_phonon_energy_meV": 16, "huang_rhys_factor": 58.8, "classical_barrier_to_nonradiative_capture_eV": 0.17, "emission_peak_if_radiative_eV": 0.79, "emission_width_at_300_K_eV": 0.53}}, "bader_charges": {"method": "Bader's partition of r²SCAN's density in our DFT code, on VASP's structures and spins, in units of e. They are usually much smaller than formal charges.", "by_the_cell's_charge": {"+3": {"guest": 0.52, "atom_that_it_replaces": 1.64, "nearest_neighbours": [{"element": "Se", "count": 4, "mean_charge": -0.44, "in_the_perfect_crystal": -1.04}]}, "+2": {"guest": 0.48, "atom_that_it_replaces": 1.64, "nearest_neighbours": [{"element": "Se", "count": 4, "mean_charge": -0.54, "in_the_perfect_crystal": -1.04}]}, "+1": {"guest": 0.48, "atom_that_it_replaces": 1.64, "nearest_neighbours": [{"element": "Se", "count": 4, "mean_charge": -0.65, "in_the_perfect_crystal": -1.04}]}, "0": {"guest": 0.3, "atom_that_it_replaces": 1.64, "nearest_neighbours": [{"element": "Se", "count": 4, "mean_charge": -0.71, "in_the_perfect_crystal": -1.04}]}, "−1": {"guest": 0.06, "atom_that_it_replaces": 1.64, "nearest_neighbours": [{"element": "Zn", "count": 1, "mean_charge": 0.75, "in_the_perfect_crystal": 0.84}, {"element": "Se", "count": 3, "mean_charge": -0.72, "in_the_perfect_crystal": -1.04}]}}}, "second_code": {"method": "Our DFT code repeated the stable states in r²SCAN as single points on VASP's structures and spins, with its own PAW files and its own energies of the elements. It then searched each for a lower electronic state, with the spin free and the atoms held. The structures, the band edges, any change in a larger supercell and any hydrogen-like estimate are taken from the first calculation, so those aren't checked.", "levels_above_valence_band": {"(+3/+2)": {"VASP_eV": 0.42, "dft_eV": 0.43, "difference_as_percent_of_the_gap": 0.4}, "(+2/+1)": {"VASP_eV": 0.6, "dft_eV": 0.62, "difference_as_percent_of_the_gap": 0.5}, "(+1/0)": {"VASP_eV": 1.74, "dft_eV": 1.76, "difference_as_percent_of_the_gap": 0.7}, "(0/−1)": {"VASP_eV": 2.13, "dft_eV": 2.12, "difference_as_percent_of_the_gap": -0.5}}, "formation_energy_from_the_elements_in_mid_gap": {"VASP_eV": 4.73, "dft_eV": 4.7, "difference_as_percent": -0.7}, "search_by_charge": {"+3": "It found no state more than 0.05 eV lower.", "+2": "It found no state more than 0.05 eV lower.", "+1": "It found no state more than 0.05 eV lower.", "0": "It found no state more than 0.05 eV lower.", "−1": "It found no state more than 0.05 eV lower."}}, "g0w0": {"method": "Our DFT code ran G₀W₀ from r²SCAN, without spin–orbit coupling, on the host's own cell, with a k-mesh of 3×3×3, and on the defect's closed shells, with the supercell's 48 sites and one k-point. A closed shell's quasiparticle gives the level with the atoms held, and our own code corrects that for the cell's size, taking its charge as a point. VASP's energy of the relaxation that follows is added where an electron leaves, and subtracted where one arrives. A level that takes several electrons at once is the mean of its steps. These levels weren't converged in the cell's size or checked against measurements, and a d or f level can depend strongly on the functional from which G₀W₀ starts.", "host's_gap_eV": 3.07, "levels": {"(+3/+2)": {"r²SCAN's_level_as_percent_of_HSE06's_gap": 16, "G₀W₀'s_level_above_its_valence_band_eV": 0.73, "as_percent_of_its_gap": 24, "steps": [{"from_charge": 3, "to_charge": 2, "G₀W₀'s_level_with_the_atoms_held_eV": 1.34, "r²SCAN's_relaxation_energy_eV": 0.6}]}, "(+2/+1)": {"r²SCAN's_level_as_percent_of_HSE06's_gap": 23, "G₀W₀'s_level_above_its_valence_band_eV": 0.8, "as_percent_of_its_gap": 26, "steps": [{"from_charge": 1, "to_charge": 2, "G₀W₀'s_level_with_the_atoms_held_eV": 0.41, "r²SCAN's_relaxation_energy_eV": 0.4, "change_in_a_larger_supercell_eV": -0.02}]}, "(+1/0)": {"r²SCAN's_level_as_percent_of_HSE06's_gap": 66, "G₀W₀'s_level_above_its_valence_band_eV": 2.06, "as_percent_of_its_gap": 67, "steps": [{"from_charge": 1, "to_charge": 0, "G₀W₀'s_level_with_the_atoms_held_eV": 3.0, "r²SCAN's_relaxation_energy_eV": 0.95, "change_in_a_larger_supercell_eV": 0.01}]}, "(0/−1)": {"r²SCAN's_level_as_percent_of_HSE06's_gap": 81, "G₀W₀'s_level_above_its_valence_band_eV": 2.32, "as_percent_of_its_gap": 76, "steps": [{"from_charge": -1, "to_charge": 0, "G₀W₀'s_level_with_the_atoms_held_eV": 1.46, "r²SCAN's_relaxation_energy_eV": 0.8, "change_in_a_larger_supercell_eV": 0.07}]}}}}, "HSE06": {"method": {"name": "HSE06 supercell at one k-point, with the atoms relaxed from where r²SCAN left them after a search in PBEsol, and corrected for its size, with r²SCAN's changes of energy in a larger supercell of 96 atoms", "program": "Our DFT code, after the semilocal runs in VASP 6.6.1, with our own scripts for the search, the relaxations and the size correction", "known_error": "As it's run here, against 18 measured levels of s and p elements on a site (13 in Si or Ge), this method was 0.08 eV off on average, or 9% of the gap (36% at worst), and mostly too high, where guessing mid-gap is 32% off. That passed our mark. The tests of the method as it's run here weren't blind: the calculation, and our rules for which values count, were refined after results on those cases had been seen, though nothing was fitted to them."}, "values": {"host_band_gap_eV": 2.64, "stable_charges": [3, 2, 1, 0, -1], "further_charges_may_be_stable": true, "transition_levels": [{"charges": "+3/+2", "above_valence_band_eV": 0.57, "below_conduction_band_eV": 2.07}, {"charges": "+2/+1", "above_valence_band_eV": 0.68, "below_conduction_band_eV": 1.96}, {"charges": "+1/0", "above_valence_band_eV": 1.76, "below_conduction_band_eV": 0.88}, {"charges": "0/-1", "above_valence_band_eV": 2.15, "below_conduction_band_eV": 0.49}], "capture_of_a_carrier": {"charge_before": 0, "captures": "hole", "zero_phonon_line_eV": 1.76, "relaxation_energy_eV": 0.98, "mean_phonon_energy_meV": 19, "huang_rhys_factor": 53.0, "classical_barrier_to_nonradiative_capture_eV": 0.15, "emission_peak_if_radiative_eV": 0.78, "emission_width_at_300_K_eV": 0.54}}}, "DD-RSH-CAM": {"method": {"name": "DD-RSH-CAM supercell at one k-point, with the atoms relaxed from where r²SCAN left them after a search in PBEsol, and corrected for its size, with r²SCAN's changes of energy in a larger supercell of 96 atoms", "program": "Our DFT code, after the semilocal runs in VASP 6.6.1, with our own scripts for the search, the relaxations and the size correction", "known_error": "As it's run here, against 16 measured levels of s and p elements on a site (13 in Si or Ge), this method was 0.10 eV off on average, or 10% of the gap (42% at worst), and mostly too high, where guessing mid-gap is 31% off. That passed our mark. It gave no value for 2 more. The tests of the method as it's run here weren't blind: the calculation, and our rules for which values count, were refined after results on those cases had been seen, though nothing was fitted to them."}, "values": {"host_band_gap_eV": 3.37, "stable_charges": null, "transition_levels": [{"charges": "+3/+2", "above_valence_band_eV": 0.92, "below_conduction_band_eV": 2.45}, {"charges": "+2/+1", "above_valence_band_eV": 1.05, "below_conduction_band_eV": 2.32}, {"charges": "+1/0", "above_valence_band_eV": 2.11, "below_conduction_band_eV": 1.26}, {"charges": "0/-1", "above_valence_band_eV": 2.61, "below_conduction_band_eV": 0.76}, {"charges": "-1/-2", "above_valence_band_eV": null, "below_conduction_band_eV": null}], "capture_of_a_carrier": {"charge_before": 0, "captures": "hole", "zero_phonon_line_eV": 2.11, "relaxation_energy_eV": 1.04, "mean_phonon_energy_meV": 19, "huang_rhys_factor": 54.5, "classical_barrier_to_nonradiative_capture_eV": 0.28, "emission_peak_if_radiative_eV": 1.08, "emission_width_at_300_K_eV": 0.56}}}}, "agreement": "The functionals r²SCAN and HSE06 agree that this defect can turn positive (a donor level) or negative (an acceptor level), and that it is stable at a charge of +3, +2, +1, 0 and −1. A level counts here however deep it is, and needn't dope the crystal. Further charges may be stable in each. The defect has no settled list of charges in DD-RSH-CAM. Of the levels that can be compared, (+3/+2) differs most: r²SCAN, HSE06 and DD-RSH-CAM put it 16%, 22% and 27% of the way up their gaps, and differ by 11% of the gap. Levels that aren't settled in DD-RSH-CAM are left out of this comparison, and may differ more. These results aren't independent: the hybrids start from r²SCAN's structures and spins, or from each other's, and try no other charge, and r²SCAN takes HSE06's band edges.", "formation_energy_from_the_elements_in_mid_gap": {"about": "The guest comes from its element at 0 K, and any atom that it replaces returns to its own, so no compound limits their chemical potentials. The Fermi level is in the middle of HSE06's gap, and each method has its own lowest charge there. The elements have r²SCAN's structures and magnetic orders in each method, but for weak moments and moves worth under 0.05 eV, and any change that r²SCAN found in a larger supercell is added in each. Unless it's noted otherwise, the r²SCAN and rev-vdW-DF2 values are VASP's, shifted by our DFT code's difference from it on single points in r²SCAN. The HSE06 value comes from the same code and supercells as its levels, with no dispersion forces. The rev-vdW-DF2 value comes from single points in VASP on r²SCAN's structures and spins, at each charge within 0.5 eV of the lowest in r²SCAN. HSE06's and rev-vdW-DF2's formation energies haven't been checked against measurements.", "r²SCAN": {"program": "VASP, shifted towards our DFT code", "charge": 1, "energy_eV": 4.7}, "HSE06": {"program": "our DFT code", "charge": 1, "energy_eV": 4.71, "by_charge_with_fermi_level_at_valence_band_top_eV": {"+3": 2.14, "+2": 2.71, "+1": 3.39, "0": 5.15, "−1": 7.3}}, "rev-vdW-DF2": {"program": "VASP, shifted towards our DFT code", "charge": 1, "energy_eV": 4.06}, "agreement": {"on_the_sign": "they agree", "spread_eV": 0.65, "spread_as_percent_of_the_mean_size": 14}}, "explaining_quantities": {"about": "These are for the first supercell, and the charges that came out stable, except those whose energy is only an estimate. Each functional relaxes from the last one's structure, and stops once it's predicted to gain under 8 meV more (16 in r²SCAN, after its first step), so distances may be a few hundredths of an Å off its own minimum, or still the last one's. One k-point can split bonds that should be equal, by as much as 6% for a soft centre in a narrow gap, and so a splitting of that size doesn't show a real distortion. A guest's move off its site may be false too. Orbitals are Kohn–Sham ones at the supercell's one k-point, which misses the band edges, and count from that functional's own valence-band top with no correction for the cell's charge, so they aren't transition levels. The nearest atoms needn't all be bonded.", "host_band_edges_on_r²SCAN's_structure_with_the_mean_potentials_aligned": {"r²SCAN": {"valence_band_top_eV": 0.0, "conduction_band_bottom_eV": 2.12}, "HSE06": {"valence_band_top_eV": -0.35, "conduction_band_bottom_eV": 2.29}}, "host_static_permittivity_in_r²SCAN_principal_values": [8.8, 8.8, 8.8], "r²SCAN": {"moments_and_shares": "within VASP's atomic spheres", "nearest_atoms_of_the_replaced_atom_Å": {"Se": [2.54, 2.54, 2.54, 2.54]}, "by_charge": {"+3": {"nearest_atoms_Å": {"Se": [2.27, 2.28, 2.28, 2.29]}, "guest_off_its_site_Å": 0.03, "largest_move_of_a_host_atom_Å": 0.29, "the_cell's_moment_μB": 0, "highest_filled_orbital": {"eV": -0.52, "percent_on_the_guest": 0}, "lowest_empty_orbital": {"eV": 1.24, "percent_on_the_guest": 23}}, "+2": {"nearest_atoms_Å": {"Se": [2.42, 2.42, 2.42, 2.44]}, "guest_off_its_site_Å": 0.01, "largest_move_of_a_host_atom_Å": 0.13, "the_cell's_moment_μB": 1, "moment_on_the_guest_μB": 0.12, "highest_filled_orbital": {"eV": 0.47, "percent_on_the_guest": 18}, "lowest_empty_orbital": {"eV": 0.95, "percent_on_the_guest": 19}}, "+1": {"nearest_atoms_Å": {"Se": [2.53, 2.55, 2.55, 2.57]}, "guest_off_its_site_Å": 0.0, "largest_move_of_a_host_atom_Å": 0.07, "the_cell's_moment_μB": 0, "highest_filled_orbital": {"eV": 0.56, "percent_on_the_guest": 16}, "lowest_empty_orbital": {"eV": 2.32, "percent_on_the_guest": 40}}, "0": {"nearest_atoms_Å": {"Se": [2.52, 2.53, 2.55, 3.07]}, "guest_off_its_site_Å": 0.65, "largest_move_of_a_host_atom_Å": 0.14, "the_cell's_moment_μB": 1, "moment_on_the_guest_μB": 0.33, "highest_filled_orbital": {"eV": 0.92, "percent_on_the_guest": 40}, "lowest_empty_orbital": {"eV": 2.16, "percent_on_the_guest": 53}}, "-1": {"nearest_atoms_Å": {"Zn": [2.36], "Se": [2.54, 2.55, 2.62]}, "guest_off_its_site_Å": 0.83, "largest_move_of_a_host_atom_Å": 1.2, "the_cell's_moment_μB": 0, "highest_filled_orbital": {"eV": 1.0, "percent_on_the_guest": 28}, "lowest_empty_orbital": {"eV": 2.76, "percent_on_the_guest": 34}}}}, "HSE06": {"moments_and_shares": "Hirshfeld's and Voronoi's, in our DFT code", "nearest_atoms_of_the_replaced_atom_Å": {"Se": [2.54, 2.54, 2.54, 2.54]}, "by_charge": {"+3": {"nearest_atoms_Å": {"Se": [2.25, 2.25, 2.26, 2.26]}, "guest_off_its_site_Å": 0.05, "largest_move_of_a_host_atom_Å": 0.32, "the_cell's_moment_μB": 0, "highest_filled_orbital": {"eV": -0.56, "percent_on_the_guest": 0}, "lowest_empty_orbital": {"eV": 2.0, "percent_on_the_guest": 17}}, "+2": {"nearest_atoms_Å": {"Se": [2.38, 2.39, 2.39, 2.41]}, "guest_off_its_site_Å": 0.01, "largest_move_of_a_host_atom_Å": 0.15, "the_cell's_moment_μB": 1, "moment_on_the_guest_μB": 0.12, "highest_filled_orbital": {"eV": 0.76, "percent_on_the_guest": 15}, "lowest_empty_orbital": {"eV": 1.65, "percent_on_the_guest": 16}}, "+1": {"nearest_atoms_Å": {"Se": [2.5, 2.52, 2.52, 2.54]}, "guest_off_its_site_Å": 0.0, "largest_move_of_a_host_atom_Å": 0.06, "the_cell's_moment_μB": 0, "highest_filled_orbital": {"eV": 0.78, "percent_on_the_guest": 13}, "lowest_empty_orbital": {"eV": 2.94, "percent_on_the_guest": 40}}, "0": {"nearest_atoms_Å": {"Se": [2.48, 2.49, 2.51, 2.99]}, "guest_off_its_site_Å": 0.62, "largest_move_of_a_host_atom_Å": 0.17, "the_cell's_moment_μB": 1, "moment_on_the_guest_μB": 0.6, "highest_filled_orbital": {"eV": 0.97, "percent_on_the_guest": 41}, "lowest_empty_orbital": {"eV": 2.72, "percent_on_the_guest": 53}}, "-1": {"nearest_atoms_Å": {"Zn": [2.39], "Se": [2.5, 2.51, 2.62]}, "guest_off_its_site_Å": 0.81, "largest_move_of_a_host_atom_Å": 1.17, "the_cell's_moment_μB": 0, "highest_filled_orbital": {"eV": 1.07, "percent_on_the_guest": 26}, "lowest_empty_orbital": {"eV": 3.44, "percent_on_the_guest": 34}}}}, "DD-RSH-CAM": {"moments_and_shares": "Hirshfeld's and Voronoi's, in our DFT code", "nearest_atoms_of_the_replaced_atom_Å": {"Se": [2.53, 2.53, 2.53, 2.53]}, "by_charge": {"+3": {"is_settled": false, "nearest_atoms_Å": {"Se": [2.24, 2.24, 2.24, 2.25]}, "guest_off_its_site_Å": 0.06, "largest_move_of_a_host_atom_Å": 0.32, "the_cell's_moment_μB": 0, "highest_filled_orbital": {"eV": -0.56, "percent_on_the_guest": 0}, "lowest_empty_orbital": {"eV": 2.6, "percent_on_the_guest": 17}}, "+2": {"is_settled": false, "nearest_atoms_Å": {"Se": [2.36, 2.36, 2.38, 2.39]}, "guest_off_its_site_Å": 0.02, "largest_move_of_a_host_atom_Å": 0.16, "the_cell's_moment_μB": 1, "moment_on_the_guest_μB": 0.12, "highest_filled_orbital": {"eV": 0.92, "percent_on_the_guest": 16}, "lowest_empty_orbital": {"eV": 2.27, "percent_on_the_guest": 16}}, "+1": {"is_settled": false, "nearest_atoms_Å": {"Se": [2.49, 2.5, 2.5, 2.52]}, "guest_off_its_site_Å": 0.01, "largest_move_of_a_host_atom_Å": 0.06, "the_cell's_moment_μB": 0, "highest_filled_orbital": {"eV": 0.92, "percent_on_the_guest": 14}, "lowest_empty_orbital": {"eV": 3.56, "percent_on_the_guest": 40}}, "0": {"is_settled": false, "nearest_atoms_Å": {"Se": [2.48, 2.48, 2.5, 2.98]}, "guest_off_its_site_Å": 0.63, "largest_move_of_a_host_atom_Å": 0.18, "the_cell's_moment_μB": 1, "moment_on_the_guest_μB": 0.61, "highest_filled_orbital": {"eV": 1.06, "percent_on_the_guest": 15}, "lowest_empty_orbital": {"eV": 3.33, "percent_on_the_guest": 52}}, "-1": {"is_settled": false, "nearest_atoms_Å": {"Zn": [2.43], "Se": [2.48, 2.49, 2.62]}, "guest_off_its_site_Å": 0.81, "largest_move_of_a_host_atom_Å": 1.12, "the_cell's_moment_μB": 0, "highest_filled_orbital": {"eV": 1.25, "percent_on_the_guest": 28}, "lowest_empty_orbital": {"eV": 4.15, "percent_on_the_guest": 34}}, "-2": {"is_settled": false, "nearest_atoms_Å": {"Se": [2.27, 3.03, 3.06], "Zn": [2.34]}, "guest_off_its_site_Å": 1.45, "largest_move_of_a_host_atom_Å": 0.99, "the_cell's_moment_μB": 1, "moment_on_the_guest_μB": 0.64, "highest_filled_orbital": {"eV": 1.61, "percent_on_the_guest": 35}, "lowest_empty_orbital": {"eV": 3.92, "percent_on_the_guest": 51}}}}}, "structure": {"host": {"relaxed_in": "r²SCAN", "relaxed_by": "our DFT code", "cell": {"a": 5.738}, "sites": [["Mg", "1a", 0, 0, 0], ["Zn", "3c", 0, 0.5, 0.5], ["Se", "4e", 0.2562, 0.2562, 0.2562]], "starting_structure": "an ordered model of a disordered alloy, made by putting other elements into a structure from the Materials Project or the Crystallography Open Database and relaxing it with the learned potential PET-OMat"}, "defect_in_r²SCAN": {"supercell_vectors_Å": [[-5.738, -5.738, 5.738], [-5.738, 5.738, 5.738], [-5.738, 0.0, -11.475]], "the_16_nearest_atoms_from_the_guest_by_charge_Å": {"+3": [["Se", -1.31, -1.31, 1.31], ["Se", -1.31, 1.31, -1.32], ["Se", 1.32, 1.31, 1.31], ["Se", 1.32, -1.32, -1.32], ["Zn", -0.15, -2.91, -2.89], ["Zn", -2.9, -2.91, -0.18], ["Zn", -2.9, 0.13, 2.91], ["Zn", -0.1, 2.88, 2.94], ["Zn", 0.16, -2.91, 2.9], ["Zn", -2.93, 2.9, 0.12], ["Zn", 2.91, -2.91, 0.16], ["Zn", 2.93, 2.9, -0.12], ["Zn", 2.91, 0.12, -2.92], ["Zn", 0.12, 2.89, -2.95], ["Zn", -2.94, -0.17, -2.92], ["Zn", 2.95, -0.17, 2.93]], "+2": [["Se", 1.4, 1.4, 1.4], ["Se", -1.4, 1.4, -1.4], ["Se", -1.41, -1.39, 1.4], ["Se", 1.42, -1.4, -1.41], ["Zn", -0.09, -2.88, -2.88], ["Zn", -2.89, -2.88, -0.11], ["Zn", 0.1, -2.89, 2.88], ["Zn", 2.89, -2.88, 0.09], ["Zn", -0.06, 2.88, 2.91], ["Zn", 0.07, 2.88, -2.91], ["Zn", -2.91, 2.89, 0.07], ["Zn", 2.91, 2.89, -0.08], ["Zn", -2.9, 0.08, 2.9], ["Zn", 2.9, -0.1, 2.9], ["Zn", 2.9, 0.08, -2.9], ["Zn", -2.9, -0.1, -2.9]], "+1": [["Se", -1.47, -1.46, 1.46], ["Se", 1.47, 1.47, 1.48], ["Se", -1.47, 1.47, -1.47], ["Se", 1.49, -1.48, -1.48], ["Zn", 0.06, -2.87, 2.88], ["Zn", -0.04, -2.88, -2.89], ["Zn", -2.88, 0.05, 2.89], ["Zn", -2.88, -2.88, -0.07], ["Zn", 2.89, 2.88, -0.04], ["Zn", 2.89, -2.89, 0.04], ["Zn", -0.03, 2.89, 2.89], ["Zn", 0.04, 2.89, -2.89], ["Zn", -2.9, 2.89, 0.03], ["Zn", -2.9, -0.04, -2.9], ["Zn", 2.91, -0.05, 2.89], ["Zn", 2.9, 0.04, -2.9]], "0": [["Se", 1.92, 1.15, 1.16], ["Se", -1.14, -1.93, 1.17], ["Se", -1.15, 1.17, -1.95], ["Se", 1.77, -1.77, -1.78], ["Zn", -2.5, 2.51, -0.38], ["Zn", -2.51, -0.37, 2.51], ["Zn", 0.37, 2.51, 2.52], ["Zn", -2.49, -3.28, -0.43], ["Zn", 3.28, 2.51, -0.41], ["Zn", -2.49, -0.41, -3.3], ["Zn", 3.29, -0.42, 2.51], ["Zn", 0.43, -3.29, 2.52], ["Se", -3.87, 1.1, 1.09], ["Zn", 0.42, 2.52, -3.31], ["Se", -1.11, 3.89, 1.11], ["Se", -1.11, 1.11, 3.89]], "-1": [["Zn", -1.65, -0.32, -1.65], ["Se", 1.99, -1.22, -1.0], ["Se", -0.99, -1.23, 2.0], ["Se", -1.09, 2.12, -1.1], ["Se", 1.95, 1.82, 1.95], ["Zn", -2.42, -2.63, 0.57], ["Zn", 0.58, -2.63, -2.44], ["Se", -3.77, -1.21, -0.9], ["Se", -0.9, -1.21, -3.78], ["Zn", 3.38, 0.38, -2.28], ["Zn", -2.27, 0.38, 3.39], ["Zn", -2.35, 3.36, 0.54], ["Zn", 0.55, 3.37, -2.35], ["Se", -0.95, -3.93, -0.96], ["Zn", 0.57, -2.5, 3.43], ["Zn", 3.43, -2.51, 0.56]]}}}, "notes": {"on all the methods": ["Charges from +3 to −3 were calculated, in a supercell of 48 atoms whose images lie 9.9 Å apart. There, at one mean-value k-point, away from Γ, VASP relaxed 95 defect structures with PBEsol, and then, with r²SCAN, the best at each charge that the defect held. A relaxation stops, often at its first step in the second functional, once it is predicted to gain under 4 meV more in the first or 8 meV in the second (16 after its first step), and that gain is counted. One that runs out of steps may have up to 50 meV left. The size correction (after Kumagai and Oba) uses a static permittivity of 8.8. Of the structures in PBEsol, 52 began from random distortions, at charges of +3, +2, +1, 0, −1, −2 and −3, and two of these came to no usable end. Where PBEsol left other forms near the best there, the lowest few were relaxed in r²SCAN too. Last, 14 in PBEsol began from the best structure of a nearby charge. That stage found no clearly lower state that is counted. Since the first supercell's size can decide between close structures, one more of them, at a charge of 0, was relaxed in r²SCAN in a larger one too. No clearly lower state came of that.", "Only the nearest neighbours are listed, so longer bonds may be left out.", "Every value leaves out spin–orbit coupling, which in r²SCAN narrows the host's gap by 0.12 eV (6%).", "The host was relaxed with its symmetry kept. On a coarser k-mesh that both codes took, VASP's gap with the supercell's PAW files differs from our DFT code's in HSE06 by −0.017 eV (−0.7%), and in DD-RSH-CAM by −0.040 eV (−1.2%).", "DD-RSH-CAM's share of exact exchange comes from the electronic permittivity in r²SCAN, and wasn't made self-consistent. Fitted to the screening in the random-phase approximation on r²SCAN's bands, its inverse range is 1.21 Å⁻¹.", "The search can still miss a lower structure. In 91 settled defects of a random sample, twelve further random starting structures at each charge that they held lowered the least energy at some Fermi level by over 0.1 eV in 11, in r²SCAN's first supercell. The median of those falls was 0.4 eV (17% of the gap), and the largest 1.9 eV. Counting unstable charges too, 27 of 424 states fell by over 0.1 eV. This record's values include no such further random structures.", "To scale any error here, 0.1 eV is 3.8% of this crystal's gap in HSE06. The tests and other runs of ours that the methods' notes cite mostly used earlier builds of the programs."], "on r²SCAN": ["Aligned by the mean electrostatic potential, HSE06's valence-band top lies 0.35 eV below r²SCAN's, and its conduction-band bottom 0.17 eV above r²SCAN's, whose gap is 2.12 eV with the supercell's settings. Unless it is said below, a deep level stays put while those edges move, so its depth changes by that edge's shift.", "With r²SCAN, VASP also relaxed the states that are stable or nearly so in a larger supercell, of 96 atoms whose images lie 14.1 Å apart, and corrected them likewise. That changed their energies by 0.00 eV at +3, 0.00 eV at +2, −0.02 eV at +1, −0.01 eV at 0, +0.06 eV at −1 and +0.14 eV at −2. The results include those changes, while the structures and the relaxation that follows a capture are the first cell's. Any other charge takes the change of the nearest one that was repeated. Counting from the valence-band top, the first cell alone gave (+3/+2) at 0.42 eV; (+2/+1) at 0.62 eV; (+1/0) at 1.73 eV; (0/−1) at 2.07 eV.", "At a charge of +3, it has 4 Se at 2.28 Å, where Mg had 4 Se at 2.55 Å. At a charge of +2, with one unpaired electron and 89% of the atoms' spin on four Se and one P, it has 4 Se at 2.43 Å, where Mg had 4 Se at 2.55 Å. At a charge of +1, it has 4 Se at 2.53 to 2.57 Å, where Mg had 4 Se at 2.55 Å. At a charge of 0, with one unpaired electron and 63% of the atoms' spin on one P, it has 4 Se at 2.52 to 3.07 Å, where Mg had 4 Se at 2.55 Å, and lies 0.6 Å off the site. At a charge of −1, it has 1 Zn at 2.36 Å and 3 Se at 2.54 to 2.62 Å, where Mg had 4 Se at 2.55 Å (of which 1 Se is now 3.31 Å away), and lies 0.8 Å off the site, and one Zn atom has moved 1.2 Å towards the defect's site.", "At a charge of −3 it or the atoms near it can rearrange, but the best such structure that was found misses being stable by 0.55 eV where it comes nearest: it has 2 Zn at 2.29 Å and 1 Se at 2.29 Å, where Mg had 4 Se at 2.55 Å (of which 3 Se are now 3.27 to 3.78 Å away), and lies 2.1 Å off the site, and one Se atom has moved 1.5 Å away from the defect's site.", "These energies put the crystal 14 meV per atom above its competing phases of other formulas, which is within the functional's error, so it is taken as level with them, which narrows the chemical potentials' range or fixes them.", "At a charge of 0 the defect can capture a hole from the valence-band top, which frees 1.74 eV. The atoms then move, by 4.9 amu^½ Å in mass-weighted distance, and give 0.95 eV to phonons, so the emission peaks at 0.79 eV. Of that relaxation, 0.11 eV is the correction for the cell's size, mostly for the ions' polarisation beyond it. The motion and its forces are only those within the cell. By the forces that set off that motion, the phonons' mean energy is 16 meV, and so the Huang–Rhys factor is 59. That makes the band 0.29 eV wide at half its height in the cold, and 0.53 eV at 300 K. The two states' parabolas cross 0.17 eV up, which is the classical barrier to capture without light. Any error in HSE06's gap passes into these energies. Stiff modes rule the phonons' mean energy, so the Huang–Rhys factor is a lower bound. In our tests of an earlier version of this method in GaN, emission peaks were 0.15 to 0.9 eV too low, or 4 to 26% of its gap.", "At a charge of −3 the search's last stage found a form 0.5 eV lower in PBEsol. It isn't counted, since it moved atoms too far out for this cell, may have distorted the crystal as a whole, or didn't settle in r²SCAN, so such a state isn't ruled out, and the energy and levels at that charge may be off by as much.", "These numbers aren't settled, and are only for information. With the Fermi level at the valence-band top, the formation energy came out at 10.49 eV at a charge of −3.", "With the Fermi level less than 0.08 eV above the valence-band top its energy is below zero, so it would form until it had pushed the Fermi level back.", "The size correction reaches 1.8 eV in the first supercell, so the energy at a charge of +3 is less sure. The charge +2 is stable by only 0.09 eV, which is within this method's error, so it may not be stable at all. HSE06 often makes so wide a gap too narrow, by a few tenths of an eV or, in the widest, by over 2 eV, so levels may lie further from one edge or both than is given, and one just inside the true gap may be missed. The edges' error also passes into the formation energies of charged states, and of those with a shallow or localised carrier.", "The chemical potentials rest on energies at 0 K in r²SCAN, by our DFT code, of the elements, the host and any competing phases, each relaxed within its symmetry and searched for lower magnetic states in small cells. Those phases were picked from lists of known and predicted crystals by earlier calculations and learned potentials' estimates, so one may have been missed. Unmeasured cells that seem to be only the host with a little of the guest weren't counted."], "on HSE06": ["Our DFT code then relaxed the perfect cell and seven of the defect's structures in HSE06, on the same lattice. The perfect cell's atoms hardly moved. The valence-band top and the gap of 2.64 eV are HSE06's by our DFT code for the crystal's own cell, whose atoms were relaxed likewise, but on a k-mesh and with its symmetry kept. That hardly changed the gap.", "At each structure's end our DFT code searched for a lower electronic state, with the net spin free. The atoms were held in that search, so it can miss a state that is lower only once they have moved. For the states that count it found none more than 0.03 eV lower.", "With r²SCAN, VASP also relaxed the states that are stable or nearly so in a larger supercell, of 96 atoms whose images lie 14.1 Å apart, and corrected them likewise. That changed their energies by 0.00 eV at +3, 0.00 eV at +2, −0.02 eV at +1, −0.01 eV at 0, +0.06 eV at −1 and +0.14 eV at −2. HSE06 wasn't run in that cell, and its energies at those charges are given the same changes. Any other charge takes the change of the nearest one that was repeated.", "As the Fermi level rises through the gap, the defect's charge goes from +3 to +2, then +1, then 0, then −1. (+3/+2) lies 0.57 eV above the valence-band top and 2.07 eV below the conduction-band bottom. (+2/+1) lies 0.68 eV above the valence-band top and 1.96 eV below the conduction-band bottom. (+1/0) lies 1.76 eV above the valence-band top and 0.88 eV below the conduction-band bottom. (0/−1) lies 2.15 eV above the valence-band top and 0.49 eV below the conduction-band bottom.", "Counting from the valence-band top, the study from r²SCAN's energies, in the same gap, has (+3/+2) at 0.42 eV; (+2/+1) at 0.61 eV; (+1/0) at 1.74 eV; (0/−1) at 2.13 eV.", "At a charge of +3, it has 4 Se at 2.26 Å, where Mg had 4 Se at 2.55 Å. At a charge of +2, with one unpaired electron and 81% of the atoms' spin on four Se and one P, it has 4 Se at 2.38 to 2.41 Å, where Mg had 4 Se at 2.55 Å. At a charge of +1, it has 4 Se at 2.50 to 2.54 Å, where Mg had 4 Se at 2.55 Å. At a charge of 0, with one unpaired electron and 60% of the atoms' spin on one P, it has 4 Se at 2.48 to 2.99 Å, where Mg had 4 Se at 2.55 Å, and lies 0.6 Å off the site. At a charge of −1, it has 1 Zn at 2.39 Å and 3 Se at 2.50 to 2.62 Å, where Mg had 4 Se at 2.55 Å (of which 1 Se is now 3.27 Å away), and lies 0.8 Å off the site, and one Zn atom has moved 1.2 Å towards the defect's site.", "At a charge of −3 it can rearrange, but the best such structure that was found misses being stable by 0.61 eV where it comes nearest: it has 1 Se at 2.29 Å and 2 Zn at 2.30 Å, where Mg had 4 Se at 2.55 Å (of which 3 Se are now 3.25 to 3.73 Å away), and lies 2.0 Å off the site, and one Se atom has moved 1.5 Å away from the defect's site.", "The defect's own relaxation in HSE06 gained 0.01 eV at +3, 0.02 eV at +2, 0.02 eV at +1, 0.02 eV at 0, 0.03 eV at −1, 0.02 eV at −2 and 0.03 eV at −3.", "At a charge of 0 the defect can capture a hole from the valence-band top, which frees 1.76 eV. The atoms then move, by 4.9 amu^½ Å in mass-weighted distance, and give 0.98 eV to phonons, so the emission peaks at 0.78 eV. Of that relaxation, 0.11 eV is the correction for the cell's size, mostly for the ions' polarisation beyond it. The motion and its forces are only those within the cell. By the forces that set off that motion, the phonons' mean energy is 19 meV, and so the Huang–Rhys factor is 53. That makes the band 0.32 eV wide at half its height in the cold, and 0.54 eV at 300 K. The two states' parabolas cross 0.15 eV up, which is the classical barrier to capture without light. Any error in HSE06's gap passes into these energies. Stiff modes rule the phonons' mean energy, so the Huang–Rhys factor is a lower bound. This hybrid's light, as it's calculated here, wasn't checked against measurement.", "At a charge of −3 the search's last stage found a form 0.5 eV lower in PBEsol. It isn't counted, since it moved atoms too far out for this cell, may have distorted the crystal as a whole, or didn't settle in r²SCAN, so such a state isn't ruled out, and the energy and levels at that charge may be off by as much.", "The charge +2 is stable by only 0.06 eV, which is within this method's error, so it may not be stable at all. HSE06 often makes so wide a gap too narrow, by a few tenths of an eV or, in the widest, by over 2 eV, so levels may lie further from one edge or both than is given, and one just inside the true gap may be missed."], "on DD-RSH-CAM": ["Our DFT code then relaxed the perfect cell and seven of the defect's structures in DD-RSH-CAM, on the same lattice. The perfect cell's atoms moved by up to 0.02 Å, which gained 0.03 eV, and the defect's structures were given the same moves beforehand. The valence-band top and the gap of 3.37 eV are DD-RSH-CAM's by our DFT code for the crystal's own cell, whose atoms were relaxed likewise, but on a k-mesh and with its symmetry kept. That widened the gap by 0.01 eV. DD-RSH-CAM's share of exact exchange falls from 100% at short range to 17% at long range, which is the inverse of the crystal's electronic permittivity, and is half way between at 0.4 Å.", "This hybrid lacks a form that a semilocal search found. A form at a charge of −3, which couldn't be counted, may leave −2 unstable, so the energy and levels at −2 aren't settled. At a charge of −3 a lower form was found that couldn't be counted, so its energy and levels aren't settled.", "At each structure's end our DFT code searched for a lower electronic state, with the net spin free. The atoms were held in that search, so it can miss a state that is lower only once they have moved. For the states that count it found none more than 0.03 eV lower.", "With r²SCAN, VASP also relaxed the states that are stable or nearly so in a larger supercell, of 96 atoms whose images lie 14.1 Å apart, and corrected them likewise. That changed their energies by 0.00 eV at +3, 0.00 eV at +2, −0.02 eV at +1, −0.01 eV at 0, +0.06 eV at −1 and +0.14 eV at −2. DD-RSH-CAM wasn't run in that cell, and its energies at those charges are given the same changes. Any other charge takes the change of the nearest one that was repeated.", "As the Fermi level rises through the gap, the defect's charge seems to go from +3 to +2, then +1, then 0, then −1, then −2. (+3/+2) lies 0.92 eV above the valence-band top and 2.45 eV below the conduction-band bottom. (+2/+1) lies 1.05 eV above the valence-band top and 2.32 eV below the conduction-band bottom. (+1/0) lies 2.11 eV above the valence-band top and 1.26 eV below the conduction-band bottom. (0/−1) lies 2.61 eV above the valence-band top and 0.76 eV below the conduction-band bottom. (−1/−2) isn't settled, and came out 3.37 eV above the valence-band top and 0.00 eV below the conduction-band bottom.", "Counting from the valence-band top, the study from r²SCAN's energies, in HSE06's gap of 2.6 eV, has (+3/+2) at 0.42 eV; (+2/+1) at 0.61 eV; (+1/0) at 1.74 eV; (0/−1) at 2.13 eV. That puts (+3/+2) 2.22 eV, (+2/+1) 2.03 eV, (+1/0) 0.90 eV and (0/−1) 0.50 eV below HSE06's conduction-band bottom.", "At a charge of +3, it has 4 Se at 2.24 Å, where Mg had 4 Se at 2.53 Å. At a charge of +2, with one unpaired electron and 82% of the atoms' spin on four Se and one P, it has 4 Se at 2.36 to 2.39 Å, where Mg had 4 Se at 2.53 Å. At a charge of +1, it has 4 Se at 2.49 to 2.52 Å, where Mg had 4 Se at 2.53 Å. At a charge of 0, with one unpaired electron and 61% of the atoms' spin on one P, it has 4 Se at 2.48 to 2.98 Å, where Mg had 4 Se at 2.53 Å, and lies 0.6 Å off the site. At a charge of −1, it has 1 Zn at 2.43 Å and 3 Se at 2.48 to 2.62 Å, where Mg had 4 Se at 2.53 Å (of which 1 Se is now 3.26 Å away), and lies 0.8 Å off the site, and one Zn atom has moved 1.1 Å towards the defect's site.", "At a charge of −3 it can rearrange, but the best such structure that was found misses being stable by 0.01 eV where it comes nearest: it has 1 Se at 2.29 Å and 2 Zn at 2.32 Å, where Mg had 4 Se at 2.53 Å (of which 3 Se are now 3.22 to 3.70 Å away), and lies 2.0 Å off the site, and one Se atom has moved 1.5 Å away from the defect's site.", "The defect's own relaxation in DD-RSH-CAM gained 0.01 eV at +3, 0.02 eV at +2, 0.02 eV at +1, 0.01 eV at 0, 0.05 eV at −1, 0.03 eV at −2 and 0.04 eV at −3.", "At a charge of 0 the defect can capture a hole from the valence-band top, which frees 2.11 eV. The atoms then move, by 5.0 amu^½ Å in mass-weighted distance, and give 1.04 eV to phonons, so the emission peaks at 1.08 eV. Of that relaxation, 0.11 eV is the correction for the cell's size, mostly for the ions' polarisation beyond it. The motion and its forces are only those within the cell. By the forces that set off that motion, the phonons' mean energy is 19 meV, and so the Huang–Rhys factor is 54. That makes the band 0.33 eV wide at half its height in the cold, and 0.56 eV at 300 K. The two states' parabolas cross 0.28 eV up, which is the classical barrier to capture without light. Any error in DD-RSH-CAM's gap passes into these energies. Stiff modes rule the phonons' mean energy, so the Huang–Rhys factor is a lower bound. This hybrid's light, as it's calculated here, wasn't checked against measurement.", "At a charge of −3 the search's last stage found a form 0.5 eV lower in PBEsol. It isn't counted, since it moved atoms too far out for this cell, may have distorted the crystal as a whole, or didn't settle in r²SCAN, so such a state isn't ruled out, and the energy and levels at that charge may be off by as much. That near the conduction-band bottom, and at so high a charge, (−1/−2) may not lie in the gap at all, given the error of the correction for the cell's size.", "The charge +2 is stable by only 0.07 eV, which is within this method's error, so it may not be stable at all."]}, "run_times": ["HSE06 single point, with a search for lower states, in our DFT code, 2 runs (48 atoms): 81 to 113 s each on 8 vCPUs (AMD EPYC).", "HSE06 relaxation, with a search for lower states, in our DFT code, 8 runs (48 atoms): 54 to 526 s each on 8 vCPUs (AMD EPYC, Intel Xeon).", "HSE06 band edges of the host in our DFT code (8 atoms): 8 s on 16 vCPUs (AMD EPYC).", "HSE06 relaxation of the host's own cell in our DFT code (8 atoms): 14 s on 8 vCPUs (AMD EPYC).", "HSE06 band edges of the host in our DFT code (8 atoms): 13 s on 8 vCPUs (AMD EPYC).", "DD-RSH-CAM single point, with a search for lower states, in our DFT code, 2 runs (48 atoms): 106 to 151 s each on 8 vCPUs (AMD EPYC).", "DD-RSH-CAM relaxation, with a search for lower states, in our DFT code, 8 runs (48 atoms): 108 to 909 s each on 8 vCPUs (AMD EPYC, Intel Xeon).", "DD-RSH-CAM band edges of the host in our DFT code (8 atoms): 13 s on 16 vCPUs (AMD EPYC).", "DD-RSH-CAM relaxation of the host's own cell in our DFT code (8 atoms): 32 s on 8 vCPUs (Intel Xeon).", "DD-RSH-CAM band edges of the host in our DFT code (8 atoms): 18 s on 8 vCPUs (Intel Xeon).", "HSE06 single point of a reference in our DFT code, 2 runs (2 to 4 atoms): 9 to 17 s each on 8 vCPUs (AMD EPYC).", "r²SCAN single point, with a search for lower states, in our DFT code, 6 runs (48 atoms): 40 to 239 s each on 8 vCPUs (AMD EPYC, Intel Xeon).", "r²SCAN single point of a reference in our DFT code, 2 runs (2 to 4 atoms): 3 to 4 s each on 8 vCPUs (AMD EPYC).", "G₀W₀ of the host in our DFT code (8 atoms): 21 s on 16 vCPUs (Intel Xeon).", "G₀W₀ of a doped supercell in our DFT code, 3 runs (48 atoms): 113 to 196 s each on 16 vCPUs (AMD EPYC)."]}